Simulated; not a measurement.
{"formula": "Sr7Sn(BO3)6", "space_group": "R-3", "property": "point defect", "of": {"defect": "Sn vacancy"}, "method": {"name": "r²SCAN supercell at one k-point, searched from several starting structures in PBEsol, corrected for its size, and set against HSE06's band edges", "program": "VASP 6.6.1, with our DFT code for the band edges and the permittivity, and pydefect 0.10.1 for the correction"}, "notes": ["Charges from +2 to −4 were calculated, in a supercell of 64 atoms whose images lie 9.5 Å apart. There, at one mean-value k-point, away from Γ, VASP relaxed 56 defect structures with PBEsol, and then, with r²SCAN, the best at each charge that the defect held. A relaxation stops, often at its first step in the second functional, once it is predicted to gain under 4 meV more in the first or 8 meV in the second, and that gain is counted. One that runs out of steps may have up to 50 meV left. The size correction (after Kumagai and Oba) uses a static permittivity of 10.7 to 11.4 by axis.", "Only the nearest neighbours are listed, so longer bonds may be left out.", "The remaining notes are on the crystal's structure and ground state.", "The gap in r²SCAN is typically 20 to 30% too narrow, by our tests."], "caution": "Some of these results are doubtful; see the notes after them.", "structure": {"cell": {"a": 12.474, "c": 9.245}, "sites": [["Sr", "3a", 0, 0, 0], ["Sr", "18f", 0.0349, 0.4643, 0.3068], ["Sn", "3b", 0, 0, 0.5], ["B", "18f", 0.0561, 0.1953, 0.2453], ["O", "18f", 0.0047, 0.2609, 0.191], ["O", "18f", 0.0294, 0.1559, 0.3903], ["O", "18f", 0.0363, 0.8644, 0.1684]], "relaxed_in": "r²SCAN", "starting_structure": "a calculated one from the Materials Cloud three-dimensional crystals database, as copied in the data set Massive Atomic Diversity"}, "values": {"stable_charges": null, "transition_levels": null, "formation_energy_with_fermi_level_at_valence_band_top_eV": null, "formation_energy_with_fermi_level_in_mid_gap_eV": null}, "ground_state": {"method": "r²SCAN", "program": "our DFT code", "energy_above_hull_meV_per_atom": 0, "magnetic_order": "none"}, "notes_on_the_results": {"notes": ["The band edges are HSE06's, by our DFT code, 5.7 eV apart. Aligned by the mean electrostatic potential, HSE06's valence-band top lies 0.84 eV below r²SCAN's, and its conduction-band bottom 0.27 eV above r²SCAN's, whose gap is 4.59 eV with the supercell's settings. These values leave out spin–orbit coupling, which hardly changes the ground state's gap. Unless it is said below, a deep level stays put while those edges move, so its depth changes by that edge's shift.", "The defect's levels aren't settled, since at a charge of 0 the whole cell rearranged. Started from the same rearrangement, the perfect supercell gains nothing that matters in PBEsol, so the rearrangement is the defect's own, and reaches too far for this cell.", "The study goes on without counting those runs of the defect, so none of the numbers below is settled. As the Fermi level rises through the gap, the defect's charge goes from 0 to −3, then −4. (0/−3) isn't settled: it comes out 1.31 eV above the valence-band top and 4.39 eV below the conduction-band bottom, but would move towards the trapped hole's level by as much as that one is too deep, divided by its change of charge. The crossing (0/−4) doesn't depend on that, and lies 1.78 eV above the valence-band top. (−3/−4) lies 3.20 eV above the valence-band top and 2.50 eV below the conduction-band bottom: its hole traps itself on a pair of O that were 2.37 Å apart. That comes from the closed shell's own orbital, counted from the band edge, which avoids the self-interaction that spreads such a carrier. This level moves with that edge, so HSE06's shift is no part of its depth.", "At a charge of −4, its 6 nearest O (at first 2.06 Å away) move by 0.4 to 0.6 Å outwards. At a charge of 0, one O atom nearby moves 2.4 Å, into the empty site, and then has 2 O at 1.46 to 1.50 Å. At a charge of −3 the defect has the trapped hole. It is shared by two O, which close from 2.37 to 2.19 Å and hold 52% and 39% of its orbital.", "Formation energy, not settled: 1.88 eV with the Fermi level in mid-gap (6.51 eV at the valence-band top and −9.16 eV at the conduction-band bottom), under the conditions of growth that favour the defect most, with a chemical potential, counted from the element at 0 K, of −3.80 eV for Sn, in equilibrium with O₂ gas at 1000 K and 1 bar, solid Sr₃(BO₃)₂ from the Materials Project and solid SrB₂O₄ from the Materials Project. Under the conditions that favour it least, it costs 3.80 eV more. Where the energy is below zero, the defect would form until it had moved the Fermi level.", "At a charge of −3 the defect can capture an electron from the conduction-band bottom, which frees 2.50 eV. Its luminescence isn't settled, since its levels aren't, so these numbers are only for information. The atoms then move, by 5.9 amu^½ Å in mass-weighted distance, and give 1.43 eV to phonons, so the emission peaks at 1.07 eV. Of that relaxation, 0.42 eV is the correction for the cell's size, mostly for the ions' polarisation beyond it. The motion and its forces are only those within the cell. By the forces that set off that motion, the phonons' mean energy is 74 meV, and so the Huang–Rhys factor is 19. That makes the band 0.77 eV wide at half its height in the cold, and 0.81 eV at 300 K. The two states' parabolas cross 0.20 eV up, which is the classical barrier to capture without light. Any error in HSE06's gap passes into these energies.", "At a charge of 0 at least one starting structure didn't settle, or rearranged the whole cell, and is left out. At a charge of −2 or above, the vacancy's holes can bond the anions around it in many ways. So further starting structures brought those anions together, or moved one towards the empty site. The most promising new structures, if any, were also relaxed in r²SCAN, and count where it finds them clearly lower. A still lower one isn't ruled out. At a charge of +1, r²SCAN's own state would be stable. It is left out, since this method can't put a further hole's energy on the same footing as the trapped first one's, so the defect may well turn positive.", "These further numbers aren't settled. A state at a charge of +1 isn't counted, since this method can't put a further, loosely held hole on the same footing as the trapped first one. Another state at a charge of 0 isn't counted, since the whole cell rearranged. If they are counted, then by r²SCAN's own states, at +2, +1, 0, −1, −2, −3 and −4, without the trapped one, (+1/0) lies 1.29 eV above the valence-band top, and (0/−2) lies 1.58 eV above the valence-band top."], "on_the_method": {"known_error": "This sort of defect wasn't checked systematically, but donors' levels deeper than 0.1 eV were 0.4 eV from measured ones on average, and anion vacancies' 0.6 eV; formation energies were 0.5 eV off for Schottky and Frenkel pairs, nearly all in halides, and a like calculation of neutral oxygen vacancies was 0.8 eV off."}}, "run_times": {"this_property": ["Our DFT code, HSE06 single point with band energies (32 atoms, 3×3×3 k-mesh, bands at 1 k-point): 1.9 min on 16 vCPUs (Intel Xeon).", "Our DFT code, r²SCAN single point with band energies (32 atoms, 54 k-points, bands at 4 k-points): 7 s on 16 vCPUs (Intel Xeon).", "Our DFT code, r²SCAN DFPT Γ-point phonons, permittivity and Born charges with their ground state (32 atoms, 3×3×3 k-mesh, further k-points of its own for the field's response): 95 s on 16 vCPUs (Intel Xeon).", "pydefect, finite-size charge corrections, 62 runs: 1 to 4 s each on 4 vCPUs, summing to 2.3 min.", "Its runs, timed or not, include those on the perfect crystal, and any on an element, but not those behind its hull of competing phases."]}}